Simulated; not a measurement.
{"formula": "Ba2YF8", "space_group": "C2/m", "property": "magnetic ordering temperature, exchange couplings and magnons", "method": {"name": "r²SCAN linear response, with a classical Monte Carlo", "program": "The DFT code and UppASD 6.0.2"}, "notes": ["These values belong to the calculated collinear order, which may well not be the real one, and another order would have others.", "The spins are turned slightly, with all the electrons free to relax, and the energy is mapped on E = −Σ J e·e over pairs of unit vectors, so a positive J favours parallel spins.", "The Curie–Weiss temperature is much rougher than an ordering temperature, and can have the wrong sign where couplings compete.", "A coupling's neighbours are the number of such pairs that an atom of its first site has, on average.", "An element's sites are numbered as they come in the structure.", "The remaining notes are on the crystal's structure and ground state.", "r²SCAN can give a metal moments that are too large, or that the real one lacks, and can choose the wrong order."], "caution": "Some of these results are doubtful; see the notes after them.", "structure": {"cell": {"a": 14.59, "b": 4.278, "c": 5.847, "beta": 113.98}, "sites": [["Ba", "4i", 0.3325, 0, 0.3206], ["Y", "2a", 0, 0, 0], ["F", "4i", 0.1089, 0, 0.3928], ["F", "4i", 0.1387, 0, 0.9333], ["F", "4i", 0.287, 0, 0.7319], ["F", "4i", 0.4942, 0, 0.2053]], "relaxed_in": "r²SCAN", "starting_structure": "a calculated one from the Alexandria database"}, "values": {"curie_temperature_K": 33, "mean_field_temperature_K": 43, "curie_weiss_temperature_K": 43, "model_keeps_the_order": true, "magnon_bandwidth_meV": 72, "spin_wave_stiffness_meV_Å2": 226, "exchange_stiffness_pJ_per_m": 0.54, "mean_spins_with_what_they_induce_μB": {"F3": 0.5}, "chief_couplings": [{"pair": "F3–F3", "distance_Å": 3.27, "neighbours": 2, "J_meV": 1.25}, {"pair": "F3–F3", "distance_Å": 4.28, "neighbours": 2, "J_meV": 0.35}, {"pair": "F3–F3", "distance_Å": 4.28, "neighbours": 2, "J_meV": 0.13}, {"pair": "F3–F3", "distance_Å": 5.71, "neighbours": 1, "J_meV": 0.88}, {"pair": "F3–F3", "distance_Å": 7.41, "neighbours": 2, "J_meV": 0.32}, {"pair": "F3–F3", "distance_Å": 7.57, "neighbours": 4, "J_meV": 0.19}, {"pair": "F3–F3", "distance_Å": 9.23, "neighbours": 1, "J_meV": 3.84}]}, "ground_state": {"method": "r²SCAN", "program": "dft", "energy_above_hull_meV_per_atom": 94, "magnetic_order": "ferromagnetic", "kind_of_order_is_decided_in_this_method": false}, "notes_on_the_results": {"notes": ["No d or f shell in it has a moment of over 0.25 μB, so the model takes the atoms with the largest moments for its spins. Such moments needn't act as rigid spins, so its temperatures may be far off.", "An oxide or a halide without a gap is often a false metal, whose couplings can be far from the real crystal's.", "In this calculation it is a metal. The moment on F1 (0.10 μB) counts as induced, and not as a spin. Induced moments are by Hirshfeld's partitioning.", "All of one atom's couplings add up to: F3 +11.2 meV. The model fades them out between 12 and 24 Å, and each sum is of the faded ones, though the chief couplings are given whole.", "In the model this order is stable against every small turn, so no spiral, canting or other order lies lower.", "Moments this small change their size as they turn, which the model leaves out, so the temperatures may be wrong by a factor of two or more.", "The magnons are from linear spin-wave theory without anisotropy. Their stiffness is the geometric mean of three principal values that run from 95 to 620 meV Å². The higher magnons would be broadened by the electrons' spin flips. The model holds these small moments at a fixed size, so its magnons may be far off.", "The response is on a k-mesh of 576 points, with a smearing of 0.1 eV.", "A metal's distant couplings converge slowly. In our test on 142 metals of up to 16 atoms, by the force theorem, a k-mesh 1.5 times as fine, with the couplings faded out by 36 Å, changed the mean-field temperature by a median 1%. It changed those stiffnesses and magnon speeds that we would give as values by a median 3%, and one in ten by over 14%, and it reversed the order's stability against small turns in 9 of the metals.", "The remaining notes are on the crystal's structure and ground state.", "The magnetic order is undecided, since the lowest states are too close to rank with confidence.", "The ground state's Fermi level lies about 0.2 eV below a gap of about 8.0 eV, with 1 hole between them for every 11 atoms. The crystal's carriers and moments are those of holes in its anions' p bands. A functional without exact exchange spreads such holes too far, and so can a hybrid on the same symmetric structure. A real crystal would probably trap them, on single anions or in bonds between two, and not be a magnetic metal."]}, "run_times": {"this_property": ["r²SCAN single point (11 atoms, 96 k-points, spin-polarised, light settings): 11 s on 4 vCPUs (AMD EPYC).", "r²SCAN single point with exchange couplings (11 atoms, 576 k-points, spin-polarised): 7.6 min on 8 vCPUs (Intel Xeon).", "UppASD, classical Heisenberg Monte Carlo temperature scan with the model's ground state and spin waves (2 spins and 693 couplings per cell, supercells of some thousands of spins): 3.7 min on 2 vCPUs (AMD EPYC).", "Together these used 69 vCPU-minutes."]}}